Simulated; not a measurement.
{"formula": "Rb2MgHf2Se6", "space_group": "C2/m", "property": "orbital make-up of the electronic states", "method": {"name": "r²SCAN+rVV10, with Löwdin's projections of the states", "program": "our DFT code", "known_error": "In our tests on 61 crystals, our DFT code and VASP agreed within 0.05 eV on a centre and 1 point on a share nine times in ten, but another choice of orbitals often changes a share by 10 to 60% of itself, and typically moves a centre by 0.1 eV, or by 0.3 for an early metal's d and 0.7 for a metal's p."}, "notes": ["Our DFT code projects the states on free atoms' orbitals, made orthogonal by Löwdin's method, and our own script averages over energy, so counts and shares are approximate.", "A shell's centre is the mean energy of the middle 80% of its filled states, over all its element's atoms, and its marks are the means around their 10% and 90% points. Its count includes its share of the bonds, so a formally empty shell has one too.", "Energies are from the valence-band top, and states are counted down to −17 eV. A shell may have gaps between its marks, so its centre is a mean and needn't be a level. Weight in a distant band can pull a mark far out, and the centre too.", "The shares of the highest filled and the lowest empty state are means over any states that are degenerate with them. Those within 0.3 eV can differ, since a flatter band nearby can outweigh that state.", "The rest of the states lies in shells that aren't named, such as most elements' outer s, or in no orbital, as between the atoms. Most metals' empty p shells aren't projected on, so their neighbours' counts and shares take in part of that weight.", "These states are calculated without spin–orbit coupling, which would split Hf 5d, Rb 4p and Se 4p.", "The remaining notes are on the crystal's structure and ground state.", "The gap in r²SCAN+rVV10 is typically 20 to 30% too narrow, by our tests.", "With spin–orbit coupling a gap in r²SCAN+rVV10 is usually too narrow, so it needn't be nearer the real one than the gap without."], "structure": {"cell": {"a": 6.726, "b": 11.644, "c": 8.347, "beta": 105.14}, "sites": [["Rb", "4g", 0, 0.164, 0], ["Mg", "2c", 0, 0, 0.5], ["Hf", "4h", 0, 0.3331, 0.5], ["Se", "4i", 0.284, 0, 0.312], ["Se", "8j", 0.2317, 0.1697, 0.6867]], "relaxed_in": "r²SCAN+rVV10", "starting_structure": "a calculated one from the Alexandria database"}, "values": {"filled_shells": {"Rb 4p": {"electrons_per_atom": 6.0, "centre_eV": -11.01, "lower_mark_eV": -11.5, "upper_mark_eV": -10.8}, "Hf 5d": {"electrons_per_atom": 2.6, "centre_eV": null, "lower_mark_eV": null, "upper_mark_eV": -1.5}, "Se 4p": {"electrons_per_atom": 4.9, "centre_eV": -2.16, "lower_mark_eV": -3.8, "upper_mark_eV": -0.7}}, "shares_within_0.3_eV_of_the_valence_band_top_percent": {"Se 4p": 96, "Hf 5d": 2, "the rest": 2}, "shares_within_0.3_eV_of_the_conduction_band_bottom_percent": {"Hf 5d": 70, "Se 4p": 14, "the rest": 16}, "shares_of_the_highest_filled_state_percent": {"Se 4p": 98, "the rest": 1}, "shares_of_the_lowest_empty_state_percent": {"Hf 5d": 71, "Se 4p": 13, "the rest": 16}}, "ground_state": {"method": "r²SCAN+rVV10", "program": "our DFT code", "energy_above_hull_meV_per_atom": 0, "magnetic_order": "none"}, "notes_on_the_results": {"notes": ["Part of Hf 5d lies far down, among the s bands, which pull its lower mark down to −10.6 eV, and can pull its centre too, which comes out at −3.34 eV, so neither is given as a value.", "The highest energy at which Rb 4p holds most of the states is −10.72 eV, and the next band begins 6.15 eV above that."]}, "run_times": {"this_property": ["Our DFT code, r²SCAN+rVV10 single point with density of states (11 atoms, 75 k-points, 700-point k-mesh for the density of states): 64 s on 16 vCPUs (Intel Xeon)."]}}